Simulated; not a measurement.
{"formula": "AgRuTaO6", "space_group": "P312", "property": "magnetic ground state among collinear orders", "method": {"name": "r²SCAN", "program": "dft", "known_error": "On oxides and halides that come out as metals without a U in our tests, it told rightly whether a magnet has a net moment or is an antiferromagnet in 25 of 44, and gave moments to 32 of 38 that have no magnetic order. Its competing phases and elements may have used any of our builds. Put on one zero, their energies agreed within 0.13 meV per atom in nine of ten, but about one magnetic run in fifty ended in another state."}, "notes": ["The moments are spins alone, and a site's is that within a sphere whose radius is about 0.4 of its atom's shortest bond. That holds only a third to three quarters of a 4d or 5d ion's spin.", "The values with spin–orbit coupling rest on a further run, with no atom moved and the spins started along c. All the others leave it out.", "The polarisation is averaged over about 0.1 eV.", "Without a U, r²SCAN can turn an insulating oxide or halide with moments into a metal.", "The magnetic orders were compared without spin–orbit coupling, which is strong on Ru, and can change which is lowest.", "r²SCAN can give a metal moments that are too large, or that the real one lacks, and can choose the wrong order."], "caution": "Some of these results are doubtful; see the notes after them.", "values": {"magnetic_order": "ferromagnetic", "kind_of_order_is_decided_in_this_method": true, "net_moment_μB_per_formula_unit": 2.0, "magnetisation_T": 0.21, "site_moments_μB": {"Ag": -0.21, "Ru": 1.3, "O": 0.07}, "spin_polarisation_at_fermi_level_percent": 97, "whole_band_gap_of_the_insulating_spin_eV": 0.44, "with_spin_orbit": {"sizes_of_spin_moments_μB": {"Ag": 0.21, "Ru": 1.3}, "net_spin_moment_μB_per_formula_unit": 2.0}, "without_it_on_the_same_k_points": {"sizes_of_spin_moments_μB": {"Ag": 0.21, "Ru": 1.31}, "net_spin_moment_μB_per_formula_unit": 2.0}, "list_of_orders": [{"order": "parallel spins", "energy_meV_per_magnetic_atom": 0}, {"order": "spins opposed in all of the Ru–Ru pairs at 4.74 Å and 2/3 at 5.18 Å", "energy_meV_per_magnetic_atom": 38}, {"order": "spins opposed in all of the Ru–Ru pairs at 4.74 Å and none at 5.18 Å", "energy_meV_per_magnetic_atom": 52}, {"order": "spins opposed in none of the Ru–Ru pairs at 4.74 Å and 2/3 at 5.18 Å", "energy_meV_per_magnetic_atom": 54}]}, "structure": {"cell": {"a": 5.18, "c": 4.737}, "sites": [["Ag", "1a", 0, 0, 0], ["Ru", "1d", "1/3", "2/3", 0.5], ["Ta", "1f", "2/3", "1/3", 0.5], ["O", "6l", 0.0065, 0.3716, 0.2741]], "relaxed_in": "r²SCAN", "starting_structure": "a calculated one from the Alexandria database"}, "ground_state": {"method": "r²SCAN", "program": "dft", "energy_above_hull_meV_per_atom": 74}, "notes_on_the_results": {"notes": ["By their coarse meshes of k-points, the list's energies can be several meV off.", "In a separate calculation of its elastic constants at 0 K, a strain lowered the structure's energy, so it came out mechanically unstable. These values are for it undistorted.", "This is the lowest state found from seven collinear starts. The list's distances and energies, per Ru, are from rougher runs with fewer k-points, on the structure relaxed from parallel spins. With the two compared states relaxed and with the full k-points, the best other state lies 26 meV per Ru higher. The list leaves out the state without moments, which lies at +427.", "The best other state, which lay at +38 meV per Ru in the rougher runs, has relaxed into a structure that differs from the ground state's by a strain of up to 2.3% and shifts of up to 0.05 Å. A start with parallel spins that is relaxed from there reaches no clearly lower form.", "The Ru ions lie on a symmetry axis and, by a rough count from the net moment, may have their d level partly filled, and no run started from a Jahn–Teller distortion that alternates from ion to ion. So r²SCAN could have missed a gap that needs such a distortion, or an order of the orbitals or charges.", "It is a half-metal, with its gap in the minority spin."]}}